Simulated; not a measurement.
{"formula": "YSc5Pt6", "space_group": "Cmmm", "property": "orbital make-up of the electronic states", "method": {"name": "r²SCAN, with Löwdin's projections of the states", "program": "our DFT code", "known_error": "In our tests on 61 crystals, our DFT code and VASP agreed within 0.05 eV on a centre and 1 point on a share nine times in ten, but another choice of orbitals often changes a share by 10 to 60% of itself, and typically moves a centre by 0.1 eV, or by 0.3 for an early metal's d and 0.7 for a metal's p."}, "notes": ["Our DFT code projects the states on free atoms' orbitals, made orthogonal by Löwdin's method, and our own script averages over energy, so counts and shares are approximate.", "A shell's centre is the mean energy of the middle 80% of its filled states, over all its element's atoms, and its marks are the means around their 10% and 90% points. Its count includes its share of the bonds, so a formally empty shell has one too.", "Energies are from the Fermi level, and states are counted down to −12 eV, or −17 for Y 4d and Sc 3d. A shell may have gaps between its marks, so its centre is a mean and needn't be a level. Weight in a distant band can pull a mark far out, and the centre too.", "Densities of states are of both spins, and are converged to about 5%, except beside narrow peaks and in dips. Those at the Fermi level are averaged over about 0.1 eV, so beside a steep edge they take in its tail.", "The rest of the states lies in shells that aren't named, such as most elements' outer s, or in no orbital, as between the atoms. Most metals' empty p shells aren't projected on, so their neighbours' counts and shares take in part of that weight.", "The d shells of Y and Sc are wide enough to take in part of the neighbours' states, so their weight in the filled states and at the Fermi level can be too high.", "These states are calculated without spin–orbit coupling, which would split Pt 5d."], "values": {"filled_shells": {"Y 4d": {"electrons_per_atom": 2.2, "centre_eV": -3.32, "lower_mark_eV": -5.4, "upper_mark_eV": -0.5}, "Sc 3d": {"electrons_per_atom": 1.8, "centre_eV": -3.03, "lower_mark_eV": -5.2, "upper_mark_eV": -0.4}, "Pt 5d": {"electrons_per_atom": 9.0, "centre_eV": -3.76, "lower_mark_eV": -4.9, "upper_mark_eV": -2.3}}, "states_at_the_fermi_level_per_eV_per_atom": 0.54, "mean_states_per_eV_per_atom_in_ranges_from_the_fermi_level": {"−1.5 to 0 eV": 0.42, "−0.3 to 0 eV": 0.51, "0 to 0.3 eV": 0.62, "0 to 1.5 eV": 0.98}, "shares_at_the_fermi_level_percent": {"Sc 3d": 41, "Pt 5d": 21, "Y 4d": 8, "the rest": 30}, "states_at_the_fermi_level_per_eV_per_atom_of_its_element": {"Y 4d": 0.49, "Sc 3d": 0.54, "Pt 5d": 0.23}}, "structure": {"cell": {"a": 4.684, "b": 14.135, "c": 6.636}, "sites": [["Y", "2a", 0, 0, 0], ["Sc", "2d", 0, 0, 0.5], ["Sc", "4i", 0, 0.3317, 0], ["Sc", "4j", 0, 0.3339, 0.5], ["Pt", "4l", 0, 0.5, 0.267], ["Pt", "8n", 0, 0.1732, 0.2539]], "relaxed_in": "r²SCAN", "starting_structure": "a calculated one from the Alexandria database"}, "ground_state": {"method": "r²SCAN", "program": "our DFT code", "energy_above_hull_meV_per_atom": 42, "magnetic_order": "none"}, "notes_on_the_results": {"notes": ["Within 1.5 eV of the Fermi level the density of states, per eV and atom and averaged over about 0.1 eV, is highest (1.54) at +1.35 eV. Within 1.5 eV of the Fermi level it is lowest (0.32) at −1.20 eV."]}, "run_times": {"this_property": ["Our DFT code, r²SCAN single point with density of states (12 atoms, 384 k-points, 2,250-point k-mesh for the density of states): 50 s on 16 vCPUs (AMD EPYC)."]}}